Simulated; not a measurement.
{"formula": "C6H6Li2O6", "space_group": "C2/m", "property": "Bader charges", "method": {"name": "r²SCAN+rVV10, with Bader's analysis of the density", "program": "our DFT code", "known_error": "In our tests on over 100 crystals, our DFT code's and VASP's mean charges of an element differed by 0.01 e in the median, and by about 0.3 e at most, in perchlorates, where our DFT code's match a calculation with all the electrons."}, "notes": ["Sites are numbered by element in the order of the structure's list, and are given only where an element's atoms differ by 0.05 e or more.", "A Bader charge is not an oxidation state: in a salt it's usually smaller, and in an alloy it also counts how the atoms share the space.", "Our own script averages the atoms' charges, and gives any maximum of the density on a bond between two like atoms of a non-metal or metalloid to those atoms.", "The remaining notes are on the crystal's structure and ground state.", "The gap in r²SCAN+rVV10 is typically 20 to 30% too narrow, by our tests."], "values": {"mean_charges_e": {"Li": 0.9, "H": 0.44, "C": 0.54, "O": -1.28}, "charges_of_unlike_sites_e": {"H1": 0.06, "H2": 0.06, "H3": 0.63, "H4": 0.63, "C1": 0.86, "C2": 0.83, "C3": -0.07, "C4": 0.82, "C5": 0.84, "C6": -0.04}, "mean_basin_volumes_Å3": {"Li": 3.1, "H": 3.6, "C": 7.8, "O": 16.5}}, "structure": {"cell": {"a": 15.827, "b": 6.237, "c": 7.889, "beta": 116.31}, "sites": [["Li", "4i", 0.101, 0, 0.0493], ["Li", "4i", 0.2828, 0, 0.9333], ["H", "4i", 0.1649, 0, 0.5212], ["H", "4i", 0.4874, 0, 0.1684], ["H", "8j", 0.175, 0.3175, 0.2933], ["H", "8j", 0.2445, 0.174, 0.2476], ["C", "4i", 0.0165, 0, 0.336], ["C", "4i", 0.0832, 0, 0.6795], ["C", "4i", 0.0948, 0, 0.5143], ["C", "4i", 0.4112, 0, 0.3355], ["C", "4i", 0.4179, 0, 0.5345], ["C", "4i", 0.493, 0, 0.3106], ["O", "4i", 0.0213, 0, 0.1817], ["O", "4i", 0.1491, 0, 0.8456], ["O", "4i", 0.3287, 0, 0.2012], ["O", "4i", 0.3405, 0, 0.5454], ["O", "8j", 0.1857, 0.256, 0.1901]], "relaxed_in": "r²SCAN+rVV10", "starting_structure": "a measured one from the Crystallography Open Database"}, "ground_state": {"method": "r²SCAN+rVV10", "program": "our DFT code", "energy_above_hull_meV_per_atom": 170, "magnetic_order": "none"}, "run_times": {"this_property": ["Our DFT code, r²SCAN+rVV10 single point with Bader charges (40 atoms, 120 k-points): 18 s on 16 vCPUs (AMD EPYC)."]}}